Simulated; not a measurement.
{"material": "amorphous Al₆₀Ti₄₀ oxide", "nominal_atomic_percent": {"Al": 22.22, "O": 62.96, "Ti": 14.81}, "how_its_cells_were_made": "The learned potential PET-MAD-S 1.6 cooled 6 melts of about 99 atoms (starting temperature 3000 to 3500 K) at 65 to 77 K/ps, with its pressure corrected to DFT's, to 45% of their starting temperature, and then to 300 K in a few ps. VASP, in r²SCAN+rVV10 without spin, then relaxed each glass's atoms and volume at 0 K. Springs kept the hot anions from pairing. So fast a quench leaves more disorder than a real glass has, and the composition may really crystallise or unmix.", "cell": "Number 2 of 6. One cell's values scatter about the glass's.", "atoms_in_the_cell": {"Al": 22, "O": 63, "Ti": 15}, "structure": {"method": "A learned potential's quench, last relaxed in r²SCAN+rVV10 by our DFT code.", "cubic_cell_side_angstrom": 10.224, "positions_angstrom": {"Al": [[6.31, 9.42, 8.11], [5.32, 6.74, 9.13], [9.46, 5.59, 7.18], [4.21, 0.97, 9.7], [1.45, 4.35, 5.61], [5.92, 5.13, 4.44], [9.51, 0.92, 8.47], [10.13, 8.03, 6.99], [0.55, 7.27, 1.22], [2.04, 2.74, 8.23], [2.79, 8.4, 9.67], [1.56, 1.36, 5.6], [0.44, 9.02, 3.98], [2.23, 5.93, 8.26], [8.66, 2.56, 0.59], [0.98, 4.04, 0.44], [5.7, 9.1, 1.02], [8.4, 9.09, 0.44], [3.47, 3.25, 3.94], [8.8, 0.08, 5.92], [3.05, 5.89, 1.09], [4.07, 3.55, 0.77]], "O": [[2.43, 0.93, 1.8], [6.93, 9.29, 9.73], [0.16, 0.57, 4.92], [0.13, 5.54, 0.83], [4.69, 5.33, 0.77], [3.6, 2.74, 7.23], [3.6, 7.29, 5.14], [5.81, 1.55, 5.88], [2.61, 5.14, 6.66], [0.16, 2.55, 0.87], [4.17, 5.62, 8.4], [8.54, 7.08, 6.89], [8.99, 8.73, 4.74], [7.88, 1.66, 1.91], [10.0, 7.69, 2.8], [5.15, 6.1, 3.14], [4.51, 9.64, 5.64], [5.37, 0.8, 3.39], [4.49, 8.89, 2.42], [4.65, 4.0, 5.02], [7.18, 9.53, 6.57], [1.04, 8.22, 5.66], [4.59, 8.07, 10.15], [7.69, 6.16, 4.47], [1.35, 8.77, 0.6], [2.49, 4.26, 1.23], [8.7, 4.65, 8.42], [10.05, 5.06, 5.61], [3.03, 1.6, 4.56], [9.57, 3.08, 3.65], [6.8, 4.04, 3.22], [2.83, 10.16, 9.66], [2.77, 7.96, 7.87], [1.19, 2.8, 6.51], [2.43, 0.26, 6.67], [3.45, 2.52, 9.71], [0.95, 1.46, 8.88], [2.29, 9.26, 3.82], [7.88, 0.75, 4.43], [5.06, 0.44, 8.23], [4.3, 2.9, 2.45], [8.12, 4.22, 0.84], [8.7, 1.6, 6.94], [2.43, 6.88, 2.35], [5.82, 5.85, 6.1], [6.0, 3.63, 7.8], [5.9, 3.2, 0.69], [9.24, 7.59, 0.12], [9.68, 9.63, 7.45], [8.21, 2.09, 9.21], [5.28, 0.65, 0.84], [5.86, 7.76, 7.73], [7.35, 8.91, 1.92], [7.71, 6.34, 1.94], [2.3, 6.66, 9.95], [9.5, 0.11, 10.13], [1.5, 4.27, 8.94], [6.49, 8.3, 4.45], [0.01, 0.07, 2.47], [0.53, 6.58, 7.85], [6.81, 6.15, 9.82], [7.77, 3.84, 5.84], [2.03, 4.12, 4.04]], "Ti": [[7.69, 3.11, 7.66], [4.27, 1.11, 6.61], [6.15, 0.01, 4.87], [6.86, 7.41, 6.09], [9.23, 1.32, 3.29], [6.02, 2.0, 2.06], [3.41, 0.25, 3.08], [8.58, 5.8, 10.17], [3.85, 7.41, 3.4], [8.09, 7.71, 3.32], [2.8, 8.62, 6.16], [4.52, 4.49, 6.93], [1.15, 0.45, 0.46], [6.46, 5.05, 1.58], [8.63, 4.4, 4.45]]}}, "density": {"method": "The volume that VASP's r²SCAN+rVV10 gave after the learned potential's quench.", "known_error": "It was 4% from the measured density (root mean square) in 45 oxide glasses and dense films.", "g_per_cm3": 3.6}, "thermal_conductivity": {"method": "Calculated by the harmonic theory of Allen and Feldman, in r²SCAN+rVV10 without spin, by our plane-wave PAW DFT code. That relaxed the cell's atoms again at its volume, to 0.003 eV/Å, and found its force constants by perturbation theory, at 500 eV and Γ. They were interpolated to 4×4×4 wavevectors, with the long-ranged forces of the Born charges. A mode's diffusivity sums its couplings to the others by the heat flux, and we gave that sum's delta function a Gaussian's standard deviation of 1.4 meV, which is four spacings of the lower half of the modes. The modes have Bose–Einstein statistics, and the structure is frozen at every temperature. Anharmonicity, the long free paths of sound waves, any electrons' heat and a film's interfaces are left out.", "known_error": "It usually reads low, and it failed its check on films. For about 55 bulk oxide glasses at room temperature, it gave a median 0.8 of the measured value, and 0.65 to 1.1 for eight in ten. About a quarter of those were measured as diffusivities, which we multiplied by our own heat capacities. For 19 oxide and nitride films the median was 0.8 too, but that range was 0.5 to 1.6, and it predicted the changes between one laboratory's films no better than assuming none. In–Zn and In–Ga–Zn oxides read 0.45 to 0.75, and no oxide of Hf or Zr could be checked. Other temperatures are nearly unchecked, and the cold values can be much lower still, as Si₃N₄'s was at 100 K.", "cautions": ["Some of these results are doubtful; see the notes after them."], "at_300_k_w_per_m_k": 1.36, "along_x_y_and_z_at_300_k_w_per_m_k": [1.43, 1.36, 1.3], "by_temperature_w_per_m_k": {"100 K": 0.544, "150 K": 0.846, "200 K": 1.08, "250 K": 1.24, "300 K": 1.36, "400 K": 1.52, "500 K": 1.61, "600 K": 1.66}, "notes_on_the_results": {"cautions": ["In this cell, some interpolated modes away from Γ are imaginary, and are left out."]}}, "dielectric_response": {"method": "Perturbation theory in r²SCAN+rVV10 by our DFT code, on a shifted 2×2×2 mesh, with the ions' part from the harmonic modes at Γ. One soft mode can dominate that part in a cell.", "known_error": "These weren't themselves checked against measurements. In 356 oxide cells both constants were a median 2% above those of a method in VASP, whose static constant erred by about 25% against measured oxides. That one was 1.6 to 1.8 times too high for five of nine films with much La or Zr, and only 0.4 to 0.6 of the four highest measured constants, those of Nb₂O₅, SrTa₂O₆, LaLuO₃ and a bismuth borate.", "electronic_dielectric_constant": 4.07, "static_dielectric_constant": 20.2, "mean_born_charges_e": {"Al": 3.04, "O": -2.18, "Ti": 4.7}}, "run_times": ["r²SCAN+rVV10 relaxation, perturbation theory with a field and Allen–Feldman sums in our DFT code (100 atoms): 449 s on 16 vCPUs (AMD EPYC)."]}